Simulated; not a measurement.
{"formula": "RbKAgAs", "space_group": "P2_1/m", "property": "band gap", "method": {"name": "HSE06, without phonons or spin–orbit coupling, but for the values that name the coupling", "program": "dft", "known_error": "In our tests on 80 compounds of Cu or Ag, HSE06 missed the measured gap by 0.35 eV on average, and was usually too narrow."}, "notes": ["Coordinates of k are in the reciprocal axes of the conventional cell."], "structure": {"cell": {"a": 6.288, "b": 6.018, "c": 6.645, "beta": 104.08}, "sites": [["Rb", "2e", 0.4575, 0.25, 0.817], ["K", "2e", 0.8075, 0.25, 0.485], ["Ag", "2a", 0, 0, 0], ["As", "2e", 0.2427, 0.25, 0.2674]], "relaxed_in": "r²SCAN+rVV10", "starting_structure": "a calculated one from the Open Quantum Materials Database"}, "values": {"band_gap_eV": 1.82, "gap_type": "indirect", "valence_top_at": "zone-boundary point k = (0.5, 0, −0.5)", "conduction_bottom_at": "Γ", "least_direct_gap_eV": 1.88, "least_direct_gap_at": "Γ", "band_gap_with_spin_orbit_eV": 1.81}, "ground_state": {"method": "r²SCAN+rVV10", "program": "dft", "energy_above_hull_meV_per_atom": 1, "band_gap_eV": 1.47, "magnetic_order": "none"}, "notes_on_the_results": {"notes": ["The gap with spin–orbit coupling is HSE06's, less the 0.01 eV that the coupling takes from the gap in r²SCAN on this structure."]}, "run_times": {"this_property": ["HSE06 single point with band energies (8 atoms, 72 k-points, bands at 5 k-points): 15 s on 16 vCPUs (AMD EPYC).", "r²SCAN single point, 2 runs (8 atoms): 5 s (36 k-points) and 27 s (150 k-points) on 4 vCPUs.", "r²SCAN single point with band energies (8 atoms, 36 k-points, bands at 112 k-points): 7 s on 16 vCPUs (AMD EPYC).", "r²SCAN single point with band energies (8 atoms, 36 k-points, bands at 25 k-points): 7 s on 4 vCPUs (AMD EPYC).", "r²SCAN+SOC single point with band energies (8 atoms, 36 k-points, with a search for the band edges over many further k-points): 11 s on 16 vCPUs (AMD EPYC).", "Together these used 11 vCPU-minutes.", "Of these, the runs added for a study of the band edges with spin–orbit coupling (methods run: r²SCAN, r²SCAN+SOC) used 7.4 vCPU-minutes.", "A calculation may also rest on runs that weren't added for it."]}}